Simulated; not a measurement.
{"formula": "LiTlPo", "space_group": "P4/nmm", "property": "Bader charges", "method": {"name": "r²SCAN+rVV10, with Bader's analysis of the density", "program": "our DFT code", "known_error": "In our tests on over 100 crystals, our DFT code's and VASP's mean charges of an element differed by 0.01 e in the median, and by about 0.3 e at most, in perchlorates, where our DFT code's match a calculation with all the electrons."}, "notes": ["A Bader charge is not an oxidation state: in a salt it's usually smaller, and in an alloy it also counts how the atoms share the space.", "Our own script averages the atoms' charges, and gives any maximum of the density on a bond between two like atoms of a non-metal or metalloid to those atoms.", "The values leave out spin–orbit coupling.", "The remaining notes are on the crystal's structure and ground state.", "Nearly all the compounds of Po from which the hull is built are copies of like elements' compounds, so a missing competing phase is likelier than usual.", "The ground state's two gaps alone don't show whether spin–orbit coupling has inverted the bands.", "Without spin–orbit coupling, the gap in r²SCAN+rVV10 of a compound of Pb, Bi or Po can be far wider than the real one, as it is in PbTe and Bi₂Te₃.", "With spin–orbit coupling a gap in r²SCAN+rVV10 is usually too narrow, unless the bands are inverted, so it needn't be nearer the real one than the gap without."], "structure": {"origin_choice": 2, "cell": {"a": 4.886, "c": 7.477}, "sites": [["Li", "2a", 0.75, 0.25, 0], ["Tl", "2c", 0.25, 0.25, 0.3328], ["Po", "2c", 0.25, 0.25, 0.7862]], "relaxed_in": "r²SCAN+rVV10", "starting_structure": "a guess, made by putting other elements into another crystal's structure, with its cell estimated from like compounds, by learned potentials and a fit to DFT's volumes"}, "values": {"mean_charges_e": {"Li": 0.88, "Tl": 0.33, "Po": -1.2}, "mean_basin_volumes_Å3": {"Li": 4.1, "Tl": 34.4, "Po": 50.7}}, "ground_state": {"method": "r²SCAN+rVV10", "program": "our DFT code", "energy_above_hull_meV_per_atom": 8, "magnetic_order": "none"}, "run_times": {"this_property": ["Our DFT code, r²SCAN+rVV10 single point with Bader charges (6 atoms, 216 k-points): 12 s on 4 vCPUs (Intel Xeon)."]}}